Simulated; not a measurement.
{"formula": "CrMnRh4Ga2", "space_group": "P4/mmm", "property": "orbital make-up of the electronic states", "method": {"name": "r²SCAN, with Löwdin's projections of the states", "program": "our DFT code", "known_error": "In our tests on 61 crystals, our DFT code and VASP agreed within 0.05 eV on a centre and 1 point on a share nine times in ten, but another choice of orbitals often changes a share by 10 to 60% of itself, and typically moves a centre by 0.1 eV, or by 0.3 for an early metal's d and 0.7 for a metal's p."}, "notes": ["Our DFT code projects the states on free atoms' orbitals, made orthogonal by Löwdin's method, and our own script averages over energy, so counts and shares are approximate.", "A shell's centre is the mean energy of the middle 80% of its filled states, over all its element's atoms, and its marks are the means around their 10% and 90% points. Its count includes its share of the bonds, so a formally empty shell has one too.", "Energies are from the Fermi level, and states are counted down to −12 eV, or −17 for Cr 3d, Ga 4s and Ga 4p. A shell may have gaps between its marks, so its centre is a mean and needn't be a level. Weight in a distant band can pull a mark far out, and the centre too.", "Densities of states are of both spins, and are converged to about 5%, except beside narrow peaks and in dips. Those at the Fermi level are averaged over about 0.1 eV, so beside a steep edge they take in its tail.", "The rest of the states lies in shells that aren't named, such as most elements' outer s, or in no orbital, as between the atoms. Most metals' empty p shells aren't projected on, so their neighbours' counts and shares take in part of that weight.", "The remaining notes are on the crystal's structure and ground state.", "r²SCAN can give a metal moments that are too large, or that the real one lacks, and can choose the wrong order."], "caution": "The crystal's structure or ground state is in some doubt; see the notes after the results.", "values": {"filled_shells": {"Cr 3d": {"electrons_per_atom": 4.8, "centre_eV": -2.3, "lower_mark_eV": -4.8, "upper_mark_eV": -0.7}, "Mn 3d": {"electrons_per_atom": 5.5, "centre_eV": -2.89, "lower_mark_eV": -4.8, "upper_mark_eV": -1.0}, "Rh 4d": {"electrons_per_atom": 8.4, "centre_eV": -2.93, "lower_mark_eV": -5.0, "upper_mark_eV": -1.2}, "Ga 4s": {"electrons_per_atom": 1.2, "centre_eV": -7.39, "lower_mark_eV": -9.0, "upper_mark_eV": -2.0}, "Ga 4p": {"electrons_per_atom": 2.3, "centre_eV": -4.01, "lower_mark_eV": -6.0, "upper_mark_eV": -1.3}}, "states_at_the_fermi_level_per_eV_per_atom": 0.38, "mean_states_per_eV_per_atom_in_ranges_from_the_fermi_level": {"−1.5 to 0 eV": 0.72, "−0.3 to 0 eV": 0.36, "0 to 0.3 eV": 0.5, "0 to 1.5 eV": 0.52}, "shares_at_the_fermi_level_percent": {"Rh 4d": 61, "Cr 3d": 25, "Ga 4p": 6, "Mn 3d": 5, "Ga 4s": 1, "the rest": 3}, "states_at_the_fermi_level_per_eV_per_atom_of_its_element": {"Cr 3d": 0.77, "Mn 3d": 0.14, "Rh 4d": 0.47, "Ga 4s": 0.01, "Ga 4p": 0.09}}, "structure": {"cell": {"a": 4.245, "c": 6.051}, "sites": [["Cr", "1a", 0, 0, 0], ["Mn", "1d", 0.5, 0.5, 0.5], ["Rh", "4i", 0, 0.5, 0.2463], ["Ga", "1b", 0, 0, 0.5], ["Ga", "1c", 0.5, 0.5, 0]], "relaxed_in": "r²SCAN", "starting_structure": "a calculated one from the Open Quantum Materials Database"}, "ground_state": {"method": "r²SCAN", "program": "our DFT code", "energy_above_hull_meV_per_atom": 0, "magnetic_order": "antiferromagnetic"}, "notes_on_the_results": {"notes": ["Within 1.5 eV of the Fermi level the density of states, per eV and atom and averaged over about 0.1 eV, is highest (1.37) at the lower end of that range. Within 1.5 eV of the Fermi level it is lowest (0.33) at −0.20 eV.", "The remaining notes are on the crystal's structure and ground state.", "In its magnetic order, a distortion shifts atoms by up to 0.02 Å, which is averaged out in the structure that is given."]}, "run_times": {"this_property": ["Our DFT code, r²SCAN single point with density of states (32 atoms, 108 k-points, 726-point k-mesh for the density of states, spin-polarised): 83 s on 16 vCPUs (AMD EPYC)."]}}